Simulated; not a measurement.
{"formula": "Sr2ZnAl7", "space_group": "P-4m2", "property": "electric field gradients and quadrupole couplings", "method": {"name": "r²SCAN", "program": "dft", "known_error": "In our tests on 74 crystals, 83 quadrupole couplings of various elements lay typically 10% from the measured ones, and within 25% four times in five, though small ones can be far off."}, "notes": ["The gradients are for atoms at rest. Vzz is the tensor's principal value of largest size. A coupling is the size of eQVzz/h, for the isotope's tabulated quadrupole moment Q (Stone, IAEA, INDC(NDS)-0833, 2021). A site's number counts its element's sites in the structure's order."], "caution": "Some of these results are doubtful; see the notes after them.", "structure": {"cell": {"a": 4.402, "c": 11.268}, "sites": [["Sr", "2g", 0, 0.5, 0.2465], ["Zn", "1a", 0, 0, 0], ["Al", "1b", 0.5, 0.5, 0], ["Al", "1c", 0.5, 0.5, 0.5], ["Al", "1d", 0, 0, 0.5], ["Al", "2g", 0, 0.5, 0.6367], ["Al", "2g", 0, 0.5, 0.8697]], "relaxed_in": "r²SCAN", "starting_structure": "a calculated one from the Alexandria database"}, "values": {"sites": {"Sr": {"Vzz_1e21_V_per_m2": 1.81, "asymmetry": 0.29, "isotope": "87Sr", "quadrupole_coupling_size_MHz": 13.4, "highest_NQR_line_MHz": 2.21}, "Zn": {"Vzz_1e21_V_per_m2": -3.57, "asymmetry": 0.0, "isotope": "67Zn", "quadrupole_coupling_size_MHz": 10.5, "highest_NQR_line_MHz": 3.16}, "Al1": {"Vzz_1e21_V_per_m2": -1.9, "asymmetry": 0.0, "Vzz_axis": "along c", "isotope": "27Al", "quadrupole_coupling_size_MHz": 6.74, "highest_NQR_line_MHz": 2.02}, "Al2": {"Vzz_1e21_V_per_m2": -1.77, "asymmetry": 0.0, "Vzz_axis": "along c", "isotope": "27Al", "quadrupole_coupling_size_MHz": 6.27, "highest_NQR_line_MHz": 1.88}, "Al3": {"Vzz_1e21_V_per_m2": -1.88, "asymmetry": 0.0, "Vzz_axis": "along c", "isotope": "27Al", "quadrupole_coupling_size_MHz": 6.66, "highest_NQR_line_MHz": 2.0}, "Al4": {"Vzz_1e21_V_per_m2": -0.98, "asymmetry": 0.06, "Vzz_axis": "along c (towards a neighbouring Al)", "isotope": "27Al", "quadrupole_coupling_size_MHz": 3.47, "highest_NQR_line_MHz": 1.04}, "Al5": {"Vzz_1e21_V_per_m2": 0.57, "asymmetry": 0.65, "Vzz_axis": "at right angles to c", "isotope": "27Al", "quadrupole_coupling_size_MHz": 2.02, "highest_NQR_line_MHz": 0.567}}}, "ground_state": {"method": "r²SCAN", "program": "dft", "energy_above_hull_meV_per_atom": 18, "magnetic_order": "none"}, "notes_on_the_results": {"notes": ["By Löwdin's projections, Al1's p orbital along the axis of Vzz holds 0.82 electrons, and the two across it 0.76 each on average; Al2's p orbital along the axis of Vzz holds 0.80 electrons, and the two across it 0.65 each on average; Al3's p orbital along the axis of Vzz holds 0.80 electrons, and the two across it 0.65 each on average. These counts move charge from anions to cations, so they compare only between sites with like neighbours, and to about 0.03 electron. In our tests an imbalance of under 0.2 electron followed the gradient poorly.", "At Sr and Zn, a coarser mesh of k-points may change the gradient by up to a quarter, or by 0.04 × 10²¹ V/m² where it is small."]}, "run_times": {"this_property": ["r²SCAN single point with electric field gradients (10 atoms, 1,690 k-points): 14 s on 16 vCPUs (AMD EPYC).", "r²SCAN single point with electric field gradients (10 atoms, 800 k-points): 23 s on 4 vCPUs (AMD EPYC).", "r²SCAN single point (10 atoms, 384 k-points): 19 s on 4 vCPUs (AMD EPYC).", "Together these used 6.5 vCPU-minutes."]}}